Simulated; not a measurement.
{"film": "amorphous In–Ga–Zn oxide (In:Ga:Zn = 1:3:2)", "atoms_in_a_cell": {"In": 12, "Ga": 36, "Zn": 24, "O": 96}, "method": "Plane-wave PAW calculations in our DFT code, on periodic amorphous cells of about 72 metal atoms, which a learned potential quenched and r²SCAN relaxed. The other methods are single points there, and the nuclei are at rest. DD-PBE0 has 1/ε∞ of exact exchange, and HISS is a double range-separated hybrid. DD-RSH-CAM has Thomas and Fermi's range here, counting the d shells, which isn't fitted to ε(q) as the published method's is. In the gaps that share is 0.294 and that range 1.29 Å⁻¹, while for ε∞ DD-PBE0's share is 1.11 over r²SCAN's ε∞ of the cell. The structures are from the one k-point (¼, ¼, ¼), and the levels and masses from a 2×2×2 mesh that includes Γ. Permittivities are by perturbation theory, with the field on a shifted 2×2×2 mesh. The middle of the smooth cutoff is at 540 eV, or 510 in the hybrids and 570 in TASK, and the ageing's trials were at 330.", "film's_making": "The film is modelled by 8 cubic, periodic and stoichiometric cells of 168 atoms, with no surface and no hydrogen of their own. A learned potential cooled each from a melt, at 10 K/ps from 1,900 to 700 K, at no pressure. r²SCAN relaxed the cells to zero pressure, though a cube keeps a shear stress of about 1 GPa, and aged them: it put a vacancy (neutral, and +2) or a proton at each O, or a hydride beside each metal atom, relaxed, undid that and relaxed again, and kept any form that was over 0.04 eV lower with no O–O or metal–metal bond. A wider search can still find lower ones. A sputtered or ALD film isn't made so, and its structure may differ.", "definitions": "The gap is from the highest filled level to the lowest empty one. The former is a localised tail state, so it isn't a Tauc gap. An edge's zero is the electrostatic potential within 0.5 Å of the O nuclei, less the free atom's, as a mean. It depends on the PAW datasets, so only changes between films in one method mean anything. Those aren't band offsets, since the zero moves with O's neighbours, as a core level does. The mass is the mean of three at the conduction band's minimum, with no carriers. The ions' part is harmonic and at fixed strain, and one soft mode can raise it greatly, so a film's is its cells' median. A metal atom is bonded to each O within 2.65 Å for In, 2.4 for Ga and 2.5 for Zn. The number of atoms that a state is spread over is the inverse of the sum of their shares' squares. Bragg strength is the mean of the three largest |⟨exp(ik·r)⟩|², and crystal-like atoms are counted by Steinhardt's q₆, each for the more ordered of the cations and the anions. A cell that passed 0.35 or 25% was dropped.", "known_errors": "In one cell of InGaZnO₄, Γ alone gave gaps within 0.05 eV (1.1%) of this mesh's in r²SCAN, TASK, HSE06, PBE0, DD-RSH-CAM and G₀W₀, and finer meshes raised r²SCAN's ε∞ by 0.4%. G₀W₀'s gap there, at Γ, was 21% wider from HSE06 than from r²SCAN. Before any ageing, eight cells of InGaZnO₄ that were three times as large had mean gaps at Γ 11 ± 4% narrower in r²SCAN and 7 ± 2% in HSE06 than eight of this size (with standard errors). So the gap isn't converged in size, probably since a larger cell holds a deeper tail state. In r²SCAN those cells were 1.3 ± 0.8% denser, and their mean bonds 0.1 to 0.2% longer. For ten cells drawn at random across the films, r²SCAN in VASP (at 600 eV, with its own PAW datasets) gave gaps at Γ 1.2 to 2.7% narrower than our DFT code's, and pressures of 0.8 to 1.1 GPa, which our DFT code's stiffnesses turn into 0.8 to 1.2% more volume. With harder datasets, at 750 eV and Γ alone, one of them had −0.6 GPa.", "lab_check": "Against measured films, r²SCAN's densities of InGaZnO₄, In₂O₃ and Ga₂O₃ were 2.3% off and the peaks of six bond lengths 0.9% (root mean squares), within our bars of 5 and 2%. Ten measured gaps, of eight compositions from In:Ga:Zn 1:0:1 to Ga₂O₃, were compared with the nearest of ours. On average HSE06's were 21% too narrow, which misses our bar of 15%, r²SCAN's 56%, TASK's 25% and those of G₀W₀ on r²SCAN 6%, while HISS's were 8% too wide, DD-PBE0's 9% and DD-RSH-CAM's 34%. A measured gap is an extrapolated onset, which leaves out the tail states that set these. HSE06's changes with composition were off by 18% of the measured changes (0.14 eV), within our bar of 50%. With no bar set, for InGaZnO₄ and Ga₂O₃ the root of DD-PBE0's ε∞ was 3 to 5% under the refractive index at 620 to 980 nm, and that ε∞ with the ions' part was 1 and 10% over the static permittivity. The masses and edges weren't checked.", "cell": 6, "structure_in_r²SCAN": {"cube's_side_Å": 12.7676, "positions_Å": ["In 5.609 4.327 12.308", "In 12.398 4.345 0.610", "In 2.961 2.372 0.006", "In 9.186 8.768 6.076", "In 3.418 11.485 11.518", "In 9.621 6.677 2.209", "In 3.753 1.776 9.527", "In 10.100 6.689 8.879", "In 0.783 11.319 3.655", "In 11.701 12.094 11.366", "In 11.630 1.253 5.654", "In 11.932 10.949 6.561", "Ga 3.869 3.473 6.536", "Ga 5.457 12.305 1.647", "Ga 2.464 5.877 0.024", "Ga 12.143 3.847 8.036", "Ga 0.643 2.357 10.705", "Ga 0.548 6.916 2.034", "Ga 8.266 2.448 10.495", "Ga 10.562 3.411 3.238", "Ga 2.352 11.013 6.549", "Ga 7.224 7.369 0.450", "Ga 1.807 5.824 7.349", "Ga 11.745 9.496 1.135", "Ga 7.794 7.960 10.089", "Ga 6.905 5.004 9.281", "Ga 6.951 4.792 6.012", "Ga 8.788 12.219 6.898", "Ga 4.112 12.035 4.369", "Ga 5.215 12.349 7.301", "Ga 8.477 1.412 4.891", "Ga 5.798 7.428 7.568", "Ga 7.293 2.245 2.050", "Ga 8.930 3.936 0.518", "Ga 8.842 10.204 1.091", "Ga 4.364 8.771 4.899", "Ga 1.199 12.256 9.127", "Ga 1.242 8.162 5.215", "Ga 0.571 6.294 10.392", "Ga 2.377 9.145 1.084", "Ga 2.705 4.322 2.558", "Ga 0.413 4.022 5.020", "Ga 8.516 11.947 10.818", "Ga 4.007 9.487 8.834", "Ga 6.860 7.639 4.140", "Ga 7.088 10.385 8.384", "Ga 0.576 9.553 11.319", "Ga 12.547 1.363 1.230", "Zn 9.429 0.283 1.006", "Zn 5.407 1.868 4.824", "Zn 5.653 9.544 1.942", "Zn 3.760 6.073 9.767", "Zn 10.250 10.032 9.081", "Zn 10.757 4.003 10.412", "Zn 7.616 11.037 3.939", "Zn 9.354 3.301 7.444", "Zn 6.754 2.037 7.681", "Zn 2.454 12.269 1.597", "Zn 3.467 5.817 4.752", "Zn 2.342 1.170 6.354", "Zn 6.280 10.121 11.758", "Zn 6.063 0.854 12.009", "Zn 10.074 5.692 5.428", "Zn 10.561 6.403 12.166", "Zn 6.329 5.274 2.654", "Zn 0.733 8.769 8.343", "Zn 4.534 8.148 11.760", "Zn 10.882 0.936 8.840", "Zn 2.018 1.560 3.663", "Zn 4.390 7.015 1.926", "Zn 11.352 8.594 3.920", "Zn 10.414 11.362 3.808", "O 8.222 6.147 9.825", "O 11.582 6.317 1.282", "O 10.150 11.888 9.937", "O 12.696 0.802 9.930", "O 2.524 7.249 1.444", "O 5.357 4.992 10.257", "O 0.716 8.138 10.205", "O 2.051 10.082 12.261", "O 0.993 10.020 5.486", "O 5.978 11.118 2.962", "O 1.236 5.167 1.715", "O 5.226 8.232 3.323", "O 6.589 8.057 11.461", "O 2.757 0.290 12.707", "O 10.665 9.896 5.192", "O 8.662 12.288 5.013", "O 7.803 9.181 4.583", "O 0.245 7.596 3.765", "O 2.586 2.569 2.120", "O 11.937 12.210 4.749", "O 2.257 10.482 2.371", "O 0.500 2.442 12.593", "O 5.354 11.731 12.572", "O 11.919 2.877 2.107", "O 0.374 11.023 10.189", "O 1.872 5.773 9.158", "O 10.601 12.587 7.187", "O 2.859 2.555 7.750", "O 11.749 9.510 8.009", "O 7.070 8.467 8.444", "O 0.805 12.162 7.328", "O 9.801 7.022 6.891", "O 8.416 1.593 6.737", "O 6.577 0.854 1.155", "O 7.603 0.769 10.854", "O 10.484 4.640 8.429", "O 8.959 11.549 12.563", "O 4.890 2.302 11.659", "O 5.347 1.091 8.469", "O 9.000 2.128 1.334", "O 9.041 11.496 2.434", "O 8.869 10.323 7.517", "O 5.716 8.001 5.862", "O 10.032 8.817 1.353", "O 2.272 12.551 4.685", "O 11.884 10.283 2.787", "O 2.372 9.877 8.078", "O 4.046 0.075 2.680", "O 5.700 6.290 0.596", "O 5.478 12.766 5.417", "O 7.239 9.350 0.771", "O 9.418 4.522 2.299", "O 6.636 5.798 4.530", "O 7.643 3.320 8.922", "O 3.780 10.427 5.250", "O 0.813 0.352 2.352", "O 1.885 4.705 4.246", "O 10.539 4.262 12.328", "O 2.937 7.667 4.810", "O 9.997 7.213 4.173", "O 0.689 2.167 5.152", "O 5.258 10.515 7.925", "O 12.626 3.719 9.795", "O 0.997 7.412 6.879", "O 7.510 7.063 2.418", "O 6.705 3.860 1.441", "O 8.801 6.384 0.183", "O 2.406 2.700 10.739", "O 7.158 12.172 7.728", "O 3.567 2.382 5.036", "O 7.098 2.047 3.871", "O 7.435 10.590 10.235", "O 3.368 12.442 7.117", "O 8.710 4.339 5.929", "O 9.560 8.464 9.967", "O 0.483 4.608 6.817", "O 3.564 4.412 0.374", "O 7.769 3.657 11.802", "O 0.476 8.469 0.954", "O 11.801 10.158 12.205", "O 11.301 2.361 7.374", "O 10.128 1.906 4.259", "O 5.789 3.314 6.329", "O 11.317 0.320 0.360", "O 10.013 2.187 10.075", "O 11.427 4.424 4.571", "O 4.303 7.648 8.603", "O 6.470 5.706 7.584", "O 0.858 5.459 11.972", "O 4.289 9.038 0.730", "O 2.845 12.615 9.845", "O 3.248 6.842 11.449", "O 4.423 9.841 10.610", "O 11.439 6.228 10.456", "O 3.444 5.275 6.635", "O 4.240 5.307 3.046"], "greatest_shear_stress_from_being_held_cubic_GPa": 1.0}, "network_in_r²SCAN": {"percent_of_atoms_by_their_number_of_bonds": {"In": {"5": 50, "6": 50}, "Ga": {"4": 72, "5": 28}, "Zn": {"4": 62, "5": 38}, "O": {"3": 61, "4": 39}}, "bonds'_quartiles_Å": {"In–O": [2.112, 2.151, 2.216], "Ga–O": [1.834, 1.868, 1.904], "Zn–O": [1.95, 1.996, 2.096]}, "percent_of_linked_polyhedra_that_share": {"a corner": 85, "an edge": 15, "a face": 0}, "radius_of_a_cell's_widest_void_to_the_nuclei_Å": 2.4, "Bragg_strength": 0.16, "percent_of_crystal-like_atoms": 4, "mean_Bader_charges_e": {"In": 1.96, "Ga": 1.95, "Zn": 1.32, "O": -1.31}}, "edge_states_in_HSE06": {"highest_filled": {"atoms_that_it_is_spread_over": 4, "percent_on": {"In": 1, "Ga": 2, "Zn": 5, "O": 92}}, "lowest_empty": {"atoms_that_it_is_spread_over": 152, "percent_on": {"In": 13, "Ga": 21, "Zn": 16, "O": 51}}}, "warnings_on_these_values": ["permittivities: soft_polar_mode"], "values": {"gap, in eV": {"r²SCAN": 1.71, "TASK": 2.78, "HSE06": 2.84, "HISS": 3.83, "DD-PBE0": 3.98, "DD-RSH-CAM": 4.75, "G₀W₀ on r²SCAN": 3.33}, "valence edge against a reference at the O atoms, in eV": {"r²SCAN": -10.14, "TASK": -10.65, "HSE06": -10.95, "HISS": -12.01, "DD-PBE0": -11.68, "DD-RSH-CAM": -12.46}, "conduction edge against a reference at the O atoms, in eV": {"r²SCAN": -8.43, "TASK": -7.87, "HSE06": -8.11, "HISS": -8.18, "DD-PBE0": -7.7, "DD-RSH-CAM": -7.71}, "electron's effective mass, in m₀": {"r²SCAN": 0.253, "TASK": 0.307, "HSE06": 0.275}, "optical permittivity ε∞": {"r²SCAN": 3.83, "DD-PBE0": 3.45}, "ions' part of the static permittivity": {"r²SCAN": 9.0}, "density, in g/cm³": {"r²SCAN": 5.58}, "mean In–O bond, in Å": {"r²SCAN": 2.173}, "mean Ga–O bond, in Å": {"r²SCAN": 1.885}, "mean Zn–O bond, in Å": {"r²SCAN": 2.03}, "mean number of bonds of In": {"r²SCAN": 5.5}, "mean number of bonds of Ga": {"r²SCAN": 4.28}, "mean number of bonds of Zn": {"r²SCAN": 4.38}, "mean number of bonds of O": {"r²SCAN": 3.39}}, "ageing_in_r²SCAN": {"trials": 787, "of_which_lowered_the_cell": 11, "lower_forms_taken": 9, "each_cell's_fall_in_energy_eV": [1.25], "like_trials_afterwards_at_random_sites": 24, "falls_of_over_0.04_eV_in_those": []}, "note_on_the_runs": "A run of the ageing, or of its test, holds dozens to hundreds of relaxations, of which only the longest gives the steps and atoms below. A figure in a warning there is one run's.", "run_times": ["anneals by molecular dynamics, and relaxations with a learned potential, and not DFT, 7 runs (168 atoms): 122 to 1,070 s each on one shared H100.", "r²SCAN relaxation of the atoms and the volume, in our DFT code, 3 runs (168 atoms): 12 to 14 s each on one H200.", "r²SCAN relaxations that age the cell, in our DFT code, 3 runs (167 to 169 atoms): 632 to 1,211 s each on one H200.", "permittivities by perturbation theory, in r²SCAN and then DD-PBE0, in our DFT code (168 atoms): 167 s on one H200.", "single points in r²SCAN, TASK, HSE06, HISS, DD-PBE0, DD-RSH-CAM, with the search for lower states, in our DFT code (168 atoms): 201 s on one H200.", "G₀W₀ on r²SCAN, in our DFT code (168 atoms): 34 s on one H200.", "effective masses by perturbation theory, in r²SCAN, TASK and HSE06, in our DFT code (168 atoms): 27 s on one H200.", "r²SCAN relaxations that test the cell's ageing, in our DFT code (167 atoms): 115 s on one H200."]}